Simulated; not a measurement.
{"formula": "RbBa2Os3O12", "space_group": "R-3m", "property": "magnetic ordering temperature, exchange couplings and magnons", "method": {"name": "r²SCAN linear response, with a classical Monte Carlo", "program": "The DFT code and UppASD 6.0.2"}, "notes": ["These values belong to the calculated collinear order, which may well not be the real one, and another order would have others.", "The spins are turned slightly, with all the electrons free to relax, and the energy is mapped on E = −Σ J e·e over pairs of unit vectors, so a positive J favours parallel spins.", "The Curie–Weiss temperature is much rougher than an ordering temperature, and can have the wrong sign where couplings compete.", "A coupling's neighbours are the number of such pairs that an atom of its first site has, on average.", "The values leave out spin–orbit coupling.", "The remaining notes are on the crystal's structure and ground state.", "Without a U, r²SCAN can turn an insulating oxide or halide with moments into a metal.", "r²SCAN can give a metal moments that are too large, or that the real one lacks, and can choose the wrong order."], "caution": "Some of these results are doubtful; see the notes after them.", "structure": {"cell": {"a": 7.26, "c": 17.006}, "sites": [["Rb", "3a", 0, 0, 0], ["Ba", "6c", 0, 0, 0.3938], ["Os", "9d", 0.5, 0, 0.5], ["O", "18h", 0.1271, 0.8729, 0.733], ["O", "18h", 0.1361, 0.8639, 0.1437]], "relaxed_in": "r²SCAN", "starting_structure": "a calculated one from the Alexandria database"}, "values": {"curie_temperature_K": 43, "mean_field_temperature_K": 84, "curie_weiss_temperature_K": 84, "model_keeps_the_order": true, "magnon_bandwidth_meV": 192, "mean_spins_with_what_they_induce_μB": {"Os": 0.33}, "chief_couplings": [{"pair": "Os–Os", "distance_Å": 3.63, "neighbours": 4, "J_meV": 4.62}, {"pair": "Os–Os", "distance_Å": 6.29, "neighbours": 4, "J_meV": 0.19}, {"pair": "Os–Os", "distance_Å": 7.05, "neighbours": 2, "J_meV": 0.02}, {"pair": "Os–Os", "distance_Å": 7.05, "neighbours": 4, "J_meV": -0.02}, {"pair": "Os–Os", "distance_Å": 7.26, "neighbours": 4, "J_meV": 0.28}, {"pair": "Os–Os", "distance_Å": 7.26, "neighbours": 2, "J_meV": -0.15}, {"pair": "Os–Os", "distance_Å": 10.89, "neighbours": 4, "J_meV": 0.5}]}, "ground_state": {"method": "r²SCAN", "program": "dft", "energy_above_hull_meV_per_atom": 28, "magnetic_order": "ferromagnetic", "kind_of_order_is_decided_in_this_method": false}, "notes_on_the_results": {"notes": ["No d or f shell in it has a moment of over 0.25 μB, so the model takes the atoms with the largest moments for its spins. Such moments needn't act as rigid spins, so its temperatures may be far off.", "An oxide or a halide without a gap is often a false metal, whose couplings can be far from the real crystal's.", "In this calculation it is a metal.", "All of one atom's couplings add up to: Os +21.8 meV. The model fades them out between 12 and 24 Å, and each sum is of the faded ones, though the chief couplings are given whole.", "This order isn't quite stable in the model, but cooling it in UppASD finds nothing that is lower by a thousandth of its energy.", "In one direction its order has next to no stiffness, since its layers or chains are hardly coupled or since couplings cancel, and a lone layer or chain of such spins never quite orders. So the Monte Carlo's figure is only an estimate: the temperature at which the order spreads across the finite sample that was simulated, or across one of its layers. Whether and where the real crystal orders would depend on its anisotropy and on quantum fluctuations, which are left out.", "The magnons are from linear spin-wave theory without anisotropy, and some spins twist almost freely, at least in one direction, so no stiffness is given for the long waves. The higher magnons would be broadened by the electrons' spin flips. The model holds these small moments at a fixed size, so its magnons may be far off.", "The response is on a k-mesh of 343 points, with a smearing of 0.1 eV. The DFT code warned that this smearing is too wide for a gap on that mesh, so the couplings may be far from those at 0 K.", "Moments this small change their size as they turn, which the model leaves out, so the temperatures may be wrong by a factor of two or more.", "A metal's distant couplings converge slowly. In our test on 142 metals of up to 16 atoms, by the force theorem, a k-mesh 1.5 times as fine, with the couplings faded out by 36 Å, changed the mean-field temperature by a median 1%. It changed those stiffnesses and magnon speeds that we would give as values by a median 3%, and one in ten by over 14%, and it reversed the order's stability against small turns in 9 of the metals.", "The remaining notes are on the crystal's structure and ground state.", "The magnetic order is undecided, since a rougher run with opposed spins, which are slight within the atomic spheres, ended near or below parallel spins and wasn't followed up."]}, "run_times": {"this_property": ["r²SCAN single point (18 atoms, 4×4×4 k-mesh, spin-polarised, light settings): 23 s on 4 vCPUs (Intel Xeon).", "r²SCAN single point with exchange couplings (18 atoms, 7×7×7 k-mesh, spin-polarised): 4.2 min on 8 vCPUs (Intel Xeon).", "UppASD, classical Heisenberg Monte Carlo temperature scan with the model's ground state and spin waves (3 spins and 1,008 couplings per cell, supercells of some thousands of spins): 7.7 min on 2 vCPUs (AMD EPYC).", "Together these used 50 vCPU-minutes."]}}